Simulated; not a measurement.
{"formula": "YbPdGa2", "space_group": "Cmcm", "property": "optical response and colour of a metal", "method": {"name": "r²SCAN", "program": "dft", "known_error": "In our tests on 21 metals, its reflectance near 633 nm missed the measured one by 4 percentage points in the median, but by 19 to 28 in copper, TiN and AuAl₂, and in an earlier test by 38 in VN."}, "notes": ["The spectrum is that of independent particles, without local fields or spin–orbit coupling. The free electrons' damping isn't calculated, but taken as 0.1 eV. The transitions between bands are smeared by 0.1 eV, and their lifetimes, which would smooth peaks and dips, are left out.", "A reflectance is a flat surface's at normal incidence, and the colour is that of its mirror reflection in daylight. They and ε are means over polarisations. The film is free-standing and has that mean ε, and the sunlight is AM1.5G. The sphere is far smaller than the wavelength, and a value for a range is a mean over photon energy. The dip is the lowest clear local minimum from 390 to 750 nm, and its place is only rough.", "Correlation, which makes the electrons of a narrow f band heavier, is left out, so the real plasma energies are probably lower. r²SCAN misplaces the f levels of Yb, so the transitions from or to them are unreliable.", "The lowest plasmon is taken as the first energy at which ε₁ rises through zero with an ε₂ under 2, or under 5 if that zero is sharp. The strongest peak of energy loss can lie far higher. Over 8 eV ε₁ often grazes zero, so the plasmon can be many eV wide, and another zero could have counted. Its energy hasn't been tested against measurement.", "The remaining notes are on the crystal's structure and ground state.", "r²SCAN binds trivalent Yb too weakly, by about 0.6 eV for each Yb atom beyond its usual error, and divalent YbCl₂ by 0.4, in our tests against measurement. It also puts Yb's filled 4f levels too high, which narrows the gap of a compound of divalent Yb or closes it."], "caution": "The crystal's structure or ground state is in some doubt; see the notes after the results.", "structure": {"cell": {"a": 4.387, "b": 9.977, "c": 6.702}, "sites": [["Yb", "4c", 0, 0.0849, 0.25], ["Pd", "4c", 0, 0.7962, 0.25], ["Ga", "8f", 0, 0.3695, 0.0562]], "relaxed_in": "r²SCAN", "starting_structure": "a calculated one from the Materials Project"}, "values": {"unscreened_plasma_energy_of_free_electrons_eV": 4.28, "least_unscreened_plasma_energy_over_polarisations_eV": 4.06, "polarisation_of_plasmon_and_onset": "along c", "lowest_plasmon_eV": 13.33, "interband_onset_eV": null, "reflectance_percent": {"450 nm": 51, "550 nm": 54, "633 nm": 58, "650 nm": 58}, "permittivity_at_633_nm": {"ε1": -5.1, "ε2": 16}, "dip_in_reflectance": {"wavelength_nm": 470, "reflectance_percent": 49}, "interband_ε2": {"0.5 eV": 95, "0.75 eV": 58, "1 eV": 29, "1.25 eV": 24, "1.5 eV": 21, "2 eV": 16, "3 eV": 11, "5 eV": 7.9}, "plasmonic_quality_−ε1/ε2_at_633_nm": 0.31, "colour_CIELAB": {"L*": 79, "a*": 3, "b*": 3, "C*": 4}, "sunlight_absorbed_by_an_opaque_piece_percent": 37, "daylight_through_a_10_nm_film_percent": 30, "width_of_hyperbolic_range_eV": 0.0, "absorption_of_a_small_sphere_in_water_um2_per_um3": {"400 to 700 nm": 20, "700 to 1350 nm": 5.7}, "mean_interband_ε2_from_800_to_2500_nm": 42}, "ground_state": {"method": "r²SCAN", "program": "dft", "energy_above_hull_meV_per_atom": 0, "magnetic_order": "none"}, "notes_on_the_results": {"notes": ["The free electrons' plasma energy is 4.28 eV (4.2 along a, 4.1 along b and 4.5 along c). The plasmon is given for light polarised along c, where the crystal conducts best. That polarisation's ε₁ first rises through zero at 3.36 eV, but with an ε₂ of 7.7 that is too damped to count as a plasmon. The lowest zero that is sharp, or has little loss, is the plasmon at 13.33 eV.", "For light polarised along c, the ε₂ of the transitions between bands is already over 1 at 0.3 eV, the lowest energy that is looked at, so no onset is given. A clear window, in which it stays under 1 just above the plasmon, is looked for only where the plasmon lies under 5 eV.", "At 633 nm, depending on the polarisation, it reflects 54% along a, 57% along b and 62% along c, a contrast of 9 points by the unrounded values.", "The absorption of a small sphere of it in water has no strong, clear peak between 0.5 and 5 eV, but rises to 65 μm² per μm³ by 5 eV. The sphere's plasmon needs ε₁ near −3.5 and a small ε₂.", "From 3.37 eV to 4.97 eV, ε₁ is negative for one polarisation and positive for another, and that is the widest of several such stretches. But to count as hyperbolic it has to be larger in size than ε₂ in both, and no such range is 0.05 eV wide. Within that stretch it comes nearest at 4.60 eV, where ε is 2.9 + 9.2i along a, −1.7 + 6.4i along b and −2.9 + 9.3i along c.", "The remaining notes are on the crystal's structure and ground state.", "Spin–orbit coupling takes the ground state's density of states at the Fermi level from 0.91 to 1.90 per eV per atom. So large a change may come from a sharp peak, and is then unreliable."]}, "run_times": {"this_property": ["r²SCAN single point with independent-particle optics (8 atoms, 480 k-points, 64 empty bands): 24 min on 4 vCPUs (AMD EPYC)."]}}